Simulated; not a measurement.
{"material": "amorphous SiO₂/largely crystalline HfO₂ with an oxide layer of 75% Ce and 25% Eu", "family": "dipole layers between amorphous silica and largely crystalline hafnia", "design": {"dopant": "Eu", "codopant": "Ce", "share": 75}, "added_cations_1e14_per_cm2": {"Ce": 5.44, "Eu": 1.81}, "method": "Learned potentials made this structure. NEP89 quenched the two films, and PET-MAD relaxed them, and then, with every mass set to 25 u, melted the middle of the stack at 5000 K, held it at 3200 K for 4.5 ps, cooled it to 1400 K in 9 ps and then to 100 K, and relaxed it. r²SCAN in VASP at 420 eV (PAW, Γ point, dipole correction) then relaxed it for up to 12 steps, towards 0.12 eV/Å. Atoms tagged 0 stayed where the potentials put them, and those tagged 2 moved as one body. A threshold shift is the vacuum step of a blank, which is the same stack with a layer of HfO₂, less this stack's. The learned potential is poor for open 4f shells, so it melted Y in place of Eu, and only the DFT relaxation tells the two apart. There Eu is trivalent, with its 4f electrons held in the core, so their levels are left out of the gap. Our DFT code has no PAW file of Eu, Gd or Yb with 4f in the core, so VASP calculated these cells. The undoped ones are our DFT code's.", "check_against_measurements": "This method missed its check: for six elements, differences between mean shifts were 0.32 V off, where 0.25 was allowed and predicting no change gives 0.44. That supports a large change's direction, and not its size. The other quantities are unchecked. No measured shift was compared for Ce. No measured shift was compared for Eu.", "limits": "There is no silicon channel, gate metal or fixed charge, and the layer was put at the interface by hand. The potentials have no explicit long-range electrostatics. PET-MAD's energies favour large dipoles more than r²SCAN's do, so it probably exaggerates differences between layers. The slab's free faces can set its gap. The melt's height is fixed by an assumed volume for each oxide, which the added thickness mostly repeats.", "note": "This is one small glass. Its step scatters from glass to glass by 0.6 to 1.2 V, depending on the layer, so only the mean of many is a prediction. A state's shares are of its weight inside VASP's PAW spheres, and another division would give other shares.", "zero_of_the_shifts": "The blank only adds HfO₂ to HfO₂, which should shift nothing, yet its vacuum step lies 0.26 ± 0.05 V from that of the stack with no layer, for an unknown cause. So the zero of these shifts is unsure by about that much, and those from the blank were mostly more negative than the measured ones.", "threshold_shift_of_all_cells_V": {"mean": -0.483, "standard_error": 0.062, "cells": 123, "mean_from_the_stack_with_no_layer": -0.203}, "r2SCAN": {"vacuum_step_hafnia_less_silica_eV": -0.283, "slab_gap_eV": 0.951, "highest_filled_state_shares": {"Si": 0.0, "O": 0.9, "Hf": 0.08, "Ce": 0.01, "Eu": 0.0}, "lowest_empty_state_shares": {"Si": 0.0, "O": 0.01, "Hf": 0.0, "Ce": 0.99, "Eu": 0.0}, "threshold_shift_V": -1.583, "largest_force_left_eV_per_angstrom": 0.144, "dopants": {"Ce": {"effective_coordination_number": 5.09, "oxygen_bond_angstrom": 2.241, "share_of_its_oxygens_on_Si": 0.5, "share_of_its_oxygens_on_Hf": 0.53}, "Eu": {"effective_coordination_number": 5.74, "oxygen_bond_angstrom": 2.316, "share_of_its_oxygens_on_Si": 0.54, "share_of_its_oxygens_on_Hf": 0.54}}, "Si_O_Si_bridges": 39, "oxygens_on_one_Si": 18, "O_O_bonds": 0}, "structure_from_the_learned_potentials": {"cell_angstrom": [10.5, 10.5, 29.0], "elements": "Si O O O O Si O Si O O O O O O O O Si O O O O Si Si O Si Si Si Si O O O O O O O O O Si O O O Si Si O O O Si O Si Si Si Si O O Si O O O O O O O Si Si O O Si Si O Si O O O O O O O Hf O O O O O O Hf Hf Hf Hf Hf Hf Hf O O Hf Hf Hf Hf Hf Hf Hf Hf Hf Hf O O O O O Hf O O O Hf O O Hf O O O O O O O O O O O O O Hf O O Hf O O O O O Hf O O O O O O O Ce O O O O Ce Ce O Ce O O O Eu O Eu O Ce O O Ce O", "tags": "00000110011001011111111110001000100000011011111001110100100101001111111022111212111212111222212111111221221221112122111222122212221122221112211211111111111111111111111", "positions_angstrom": [[9.438, 1.567, 7.158], [3.667, 6.087, 7.318], [10.252, 8.343, 5.538], [7.912, 2.169, 7.311], [0.241, 3.894, 8.44], [2.562, 10.185, 11.232], [6.687, 5.127, 15.06], [0.986, 3.529, 7.066], [6.335, 0.138, 7.073], [6.987, 6.003, 11.453], [6.357, 1.111, 11.555], [3.45, 8.221, 8.841], [4.907, 9.695, 5.181], [0.885, 5.38, 10.521], [9.073, 8.654, 8.037], [3.059, 6.014, 11.752], [3.584, 6.687, 15.75], [8.195, 2.018, 9.912], [2.429, 8.755, 11.971], [3.998, 0.371, 11.543], [4.702, 2.436, 13.361], [6.317, 7.118, 10.516], [1.202, 1.207, 15.039], [2.154, 6.483, 16.494], [10.16, 4.966, 9.536], [6.342, 1.71, 7.428], [2.511, 9.424, 8.251], [1.383, 8.343, 5.741], [0.385, 3.694, 18.077], [2.467, 2.821, 7.189], [5.47, 8.047, 7.121], [5.261, 2.635, 6.612], [8.182, 4.272, 12.991], [9.355, 0.16, 6.378], [1.267, 4.969, 6.392], [10.402, 2.577, 6.302], [9.43, 6.233, 8.778], [3.481, 10.419, 5.593], [10.253, 1.352, 8.552], [2.13, 10.19, 9.634], [7.554, 7.976, 9.88], [2.72, 5.62, 6.071], [7.689, 4.559, 11.492], [10.456, 2.358, 11.127], [5.835, 1.874, 8.979], [2.744, 3.665, 15.874], [1.873, 4.955, 11.802], [7.583, 8.795, 5.793], [6.082, 9.27, 6.258], [6.671, 2.151, 10.327], [5.034, 1.037, 12.619], [9.096, 7.712, 9.328], [2.229, 6.995, 5.308], [2.23, 3.37, 11.737], [9.071, 9.065, 6.449], [2.196, 9.582, 5.023], [1.032, 2.355, 13.812], [1.453, 8.596, 7.347], [3.56, 4.339, 5.405], [10.002, 7.967, 10.622], [3.37, 10.364, 7.233], [9.328, 10.48, 10.848], [4.518, 7.212, 8.13], [3.714, 2.834, 6.092], [0.95, 5.26, 13.136], [8.94, 4.487, 10.485], [1.184, 2.21, 12.186], [7.898, 4.137, 14.599], [5.399, 6.548, 9.316], [9.649, 1.372, 10.11], [6.484, 3.61, 10.963], [3.457, 1.497, 5.162], [0.295, 9.821, 21.951], [3.8, 2.047, 22.159], [3.974, 3.376, 18.358], [7.411, 0.858, 18.635], [7.148, 3.386, 18.179], [7.298, 0.574, 23.54], [5.418, 8.642, 20.346], [7.294, 9.82, 21.952], [5.415, 0.62, 20.108], [9.008, 6.088, 20.136], [1.942, 3.426, 20.283], [5.546, 6.981, 23.97], [7.347, 4.764, 19.7], [3.798, 0.573, 23.538], [5.654, 2.035, 18.648], [7.051, 9.808, 19.851], [9.424, 9.2, 15.019], [2.046, 8.412, 22.435], [9.047, 3.165, 22.455], [9.045, 4.539, 23.924], [2.048, 1.724, 23.975], [9.11, 7.477, 18.616], [5.547, 8.411, 22.435], [0.455, 9.985, 19.874], [3.998, 4.726, 19.874], [6.884, 0.646, 15.308], [4.043, 10.033, 16.381], [1.889, 7.378, 18.369], [3.815, 9.853, 19.775], [7.296, 5.831, 23.55], [3.796, 5.832, 23.549], [8.602, 0.286, 16.248], [9.046, 6.98, 23.97], [5.545, 9.786, 23.902], [7.252, 8.408, 18.446], [2.044, 4.539, 23.924], [5.548, 3.163, 22.456], [0.329, 8.743, 18.282], [7.79, 5.927, 17.947], [3.944, 0.673, 18.111], [0.296, 5.83, 23.548], [5.638, 3.307, 20.344], [3.794, 4.571, 21.97], [0.297, 0.574, 23.538], [0.554, 2.049, 16.267], [8.775, 7.845, 16.378], [0.196, 6.217, 18.273], [0.295, 4.572, 21.969], [5.546, 4.539, 23.924], [7.297, 4.573, 21.969], [10.459, 1.078, 18.862], [0.297, 2.049, 22.16], [9.049, 9.784, 23.903], [2.045, 6.98, 23.968], [2.182, 0.606, 19.988], [3.797, 7.295, 22.153], [0.296, 7.294, 22.152], [9.047, 8.41, 22.435], [5.972, 9.51, 16.206], [9.102, 3.511, 20.232], [2.048, 3.163, 22.455], [9.048, 1.723, 23.977], [7.296, 7.294, 22.152], [7.298, 2.049, 22.161], [9.283, 4.368, 15.417], [5.527, 10.461, 13.718], [0.201, 4.77, 19.808], [5.549, 1.724, 23.977], [2.048, 9.786, 23.904], [2.372, 5.902, 19.599], [9.061, 8.957, 20.242], [3.792, 9.82, 21.95], [3.768, 8.225, 15.175], [0.404, 10.408, 14.612], [0.882, 4.474, 15.636], [5.38, 1.695, 16.338], [5.667, 8.15, 11.573], [3.412, 8.758, 17.906], [2.706, 0.727, 15.453], [1.994, 2.186, 18.405], [0.426, 7.467, 12.561], [1.563, 0.673, 11.993], [6.685, 7.15, 16.682], [4.723, 6.199, 16.805], [8.151, 10.43, 13.821], [2.064, 8.565, 20.252], [9.024, 2.108, 17.646], [3.823, 5.795, 14.408], [4.015, 7.525, 12.914], [0.504, 7.819, 14.474], [7.777, 9.522, 11.996], [5.593, 5.793, 19.674], [8.833, 8.145, 13.219], [4.833, 3.622, 15.237], [7.324, 2.645, 14.902]]}, "structure_after_r2SCAN": {"cell_angstrom": [10.5, 10.5, 29.0], "elements": "Si O O O O Si O Si O O O O O O O O Si O O O O Si Si O Si Si Si Si O O O O O O O O O Si O O O Si Si O O O Si O Si Si Si Si O O Si O O O O O O O Si Si O O Si Si O Si O O O O O O O Hf O O O O O O Hf Hf Hf Hf Hf Hf Hf O O Hf Hf Hf Hf Hf Hf Hf Hf Hf Hf O O O O O Hf O O O Hf O O Hf O O O O O O O O O O O O O Hf O O Hf O O O O O Hf O O O O O O O Ce O O O O Ce Ce O Ce O O O Eu O Eu O Ce O O Ce O", "tags": "00000110011001011111111110001000100000011011111001110100100101001111111022111212111212111222212111111221221221112122111222122212221122221112211211111111111111111111111", "positions_angstrom": [[9.438, 1.567, 7.158], [3.667, 6.087, 7.318], [10.252, 8.343, 5.538], [7.912, 2.169, 7.311], [0.241, 3.894, 8.44], [2.469, 10.106, 11.189], [6.663, 5.002, 14.899], [0.986, 3.529, 7.066], [6.335, 0.138, 7.073], [6.924, 5.936, 11.45], [6.249, 1.037, 11.518], [3.45, 8.221, 8.841], [4.907, 9.695, 5.181], [0.752, 5.326, 10.573], [9.073, 8.654, 8.037], [3.064, 5.895, 11.526], [3.574, 6.488, 15.503], [8.112, 1.894, 9.916], [2.32, 8.663, 11.896], [3.932, 0.217, 11.497], [4.555, 2.34, 13.253], [6.385, 7.073, 10.457], [1.178, 1.063, 14.812], [2.111, 6.354, 16.174], [10.098, 4.934, 9.511], [6.342, 1.71, 7.428], [2.511, 9.424, 8.251], [1.383, 8.343, 5.741], [0.423, 3.645, 17.716], [2.467, 2.821, 7.189], [5.47, 8.047, 7.121], [5.261, 2.635, 6.612], [8.221, 4.172, 12.895], [9.355, 0.16, 6.378], [1.267, 4.969, 6.392], [10.402, 2.577, 6.302], [9.43, 6.233, 8.778], [3.481, 10.419, 5.593], [10.253, 1.352, 8.552], [2.068, 10.178, 9.597], [7.682, 7.899, 9.926], [2.72, 5.62, 6.071], [7.636, 4.488, 11.437], [10.347, 2.33, 11.1], [5.779, 1.846, 8.958], [2.68, 3.533, 15.668], [1.87, 4.868, 11.724], [7.583, 8.795, 5.793], [6.082, 9.27, 6.258], [6.591, 2.09, 10.319], [4.923, 0.935, 12.576], [9.21, 7.722, 9.314], [2.229, 6.995, 5.308], [2.187, 3.284, 11.584], [9.071, 9.065, 6.449], [2.196, 9.582, 5.023], [0.971, 2.314, 13.696], [1.453, 8.596, 7.347], [3.56, 4.339, 5.405], [10.236, 7.995, 10.488], [3.37, 10.364, 7.233], [9.33, 10.383, 10.744], [4.518, 7.212, 8.13], [3.714, 2.834, 6.092], [1.039, 5.175, 13.116], [8.816, 4.423, 10.352], [1.125, 2.167, 12.083], [7.838, 3.962, 14.478], [5.458, 6.528, 9.26], [9.6, 1.314, 10.077], [6.411, 3.547, 10.953], [3.457, 1.497, 5.162], [0.274, 9.708, 21.555], [3.778, 1.935, 21.763], [3.981, 3.266, 17.974], [7.321, 0.744, 18.245], [7.016, 3.305, 17.824], [7.276, 0.462, 23.144], [5.399, 8.53, 19.957], [7.272, 9.708, 21.557], [5.375, 0.498, 19.777], [9.01, 5.982, 19.789], [1.946, 3.326, 19.911], [5.524, 6.869, 23.575], [7.309, 4.662, 19.352], [3.776, 0.461, 23.142], [5.598, 1.909, 18.343], [7.018, 9.703, 19.492], [9.385, 9.103, 14.848], [2.025, 8.3, 22.04], [9.025, 3.053, 22.059], [9.023, 4.427, 23.529], [2.026, 1.612, 23.579], [9.092, 7.372, 18.267], [5.525, 8.299, 22.039], [0.416, 9.868, 19.513], [3.979, 4.622, 19.49], [6.864, 0.507, 15.217], [4.037, 9.903, 16.071], [1.856, 7.295, 18.039], [3.791, 9.714, 19.432], [7.274, 5.719, 23.154], [3.774, 5.719, 23.153], [8.628, 0.154, 16.047], [9.024, 6.868, 23.575], [5.523, 9.673, 23.506], [7.229, 8.25, 18.161], [2.023, 4.427, 23.528], [5.526, 3.051, 22.06], [0.303, 8.649, 17.898], [7.805, 5.78, 17.633], [3.882, 0.524, 17.791], [0.274, 5.718, 23.152], [5.589, 3.212, 19.984], [3.773, 4.459, 21.574], [0.276, 0.462, 23.143], [0.597, 1.83, 16.108], [8.695, 7.711, 16.118], [0.178, 6.121, 17.902], [0.274, 4.46, 21.573], [5.524, 4.427, 23.528], [7.275, 4.461, 21.573], [10.433, 1.01, 18.627], [0.275, 1.937, 21.764], [9.028, 9.672, 23.508], [2.023, 6.868, 23.573], [2.159, 0.457, 19.651], [3.775, 7.183, 21.758], [0.274, 7.182, 21.756], [9.025, 8.298, 22.04], [5.965, 9.359, 16.037], [9.081, 3.4, 19.769], [2.027, 3.051, 22.059], [9.026, 1.611, 23.581], [7.274, 7.182, 21.757], [7.277, 1.937, 21.765], [9.19, 4.02, 15.368], [5.424, 10.36, 13.674], [0.188, 4.696, 19.446], [5.528, 1.612, 23.582], [2.026, 9.674, 23.508], [2.346, 5.781, 19.216], [9.042, 8.859, 19.858], [3.77, 9.707, 21.555], [3.848, 8.024, 14.959], [0.33, 10.314, 14.316], [0.825, 4.394, 15.505], [5.299, 1.517, 16.11], [5.714, 8.163, 11.436], [3.396, 8.609, 17.559], [2.687, 0.534, 15.109], [1.992, 2.03, 18.102], [0.39, 7.36, 12.478], [1.487, 0.629, 11.906], [6.581, 6.998, 16.484], [4.636, 5.91, 16.585], [8.068, 10.351, 13.695], [2.028, 8.432, 19.871], [9.008, 2.119, 17.402], [3.847, 5.606, 14.164], [4.023, 7.43, 12.7], [0.451, 7.718, 14.402], [7.71, 9.531, 11.87], [5.574, 5.692, 19.288], [8.82, 8.1, 13.03], [4.776, 3.521, 15.161], [7.18, 2.491, 14.684]]}, "run_times": ["melt and quench of 2 cells with the learned potential PET-MAD, 64 runs (167 atoms): 2,068 to 5,262 s each on 4 vCPUs (AMD EPYC, Intel Xeon).", "r²SCAN relaxation in VASP, 128 runs (167 atoms): 1,281 to 13,931 s each on 16 vCPUs (AMD EPYC, Intel Xeon).", "HSE06 single point in VASP, 4 runs (167 atoms): 1,666 to 3,541 s each on 16 vCPUs (AMD EPYC, Intel Xeon)."]}